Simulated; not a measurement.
{"formula": "Ca2Ag3Ga2", "space_group": "C2/m", "property": "orbital make-up of the electronic states", "method": {"name": "r²SCAN, with Löwdin's projections of the states", "program": "our DFT code", "known_error": "In our tests on 61 crystals, our DFT code and VASP agreed within 0.05 eV on a centre and 1 point on a share nine times in ten, but another choice of orbitals often changes a share by 10 to 60% of itself, and typically moves a centre by 0.1 eV, or by 0.3 for an early metal's d and 0.7 for a metal's p."}, "notes": ["Our DFT code projects the states on free atoms' orbitals, made orthogonal by Löwdin's method, and our own script averages over energy, so counts and shares are approximate.", "A shell's centre is the mean energy of the middle 80% of its filled states, over all its element's atoms, and its marks are the means around their 10% and 90% points. Its count includes its share of the bonds, so a formally empty shell has one too.", "Energies are from the Fermi level, and states are counted down to −12 eV, or −17 for Ga 4s and Ga 4p. A shell may have gaps between its marks, so its centre is a mean and needn't be a level. Weight in a distant band can pull a mark far out, and the centre too.", "Densities of states are of both spins, and are converged to about 5%, except beside narrow peaks and in dips. Those at the Fermi level are averaged over about 0.1 eV, so beside a steep edge they take in its tail.", "The rest of the states lies in shells that aren't named, such as most elements' outer s, or in no orbital, as between the atoms. Most metals' empty p shells aren't projected on, so their neighbours' counts and shares take in part of that weight.", "The empty d shell of Ca is projected on for the shares, and not for the counts.", "The d shell of Ca is wide enough to take in part of the neighbours' states, so its weight at the Fermi level can be too high."], "values": {"filled_shells": {"Ag 4d": {"electrons_per_atom": 9.8, "centre_eV": -5.1, "lower_mark_eV": -5.9, "upper_mark_eV": -4.3}, "Ga 4s": {"electrons_per_atom": 1.6, "centre_eV": -6.19, "lower_mark_eV": -8.1, "upper_mark_eV": -1.8}, "Ga 4p": {"electrons_per_atom": 2.9, "centre_eV": -2.14, "lower_mark_eV": -5.6, "upper_mark_eV": -0.3}}, "states_at_the_fermi_level_per_eV_per_atom": 0.41, "mean_states_per_eV_per_atom_in_ranges_from_the_fermi_level": {"−1.5 to 0 eV": 0.42, "−0.3 to 0 eV": 0.42, "0 to 0.3 eV": 0.43, "0 to 1.5 eV": 0.43}, "shares_at_the_fermi_level_percent": {"Ga 4p": 51, "Ca 3d": 27, "Ag 4d": 6, "Ga 4s": 2, "the rest": 14}, "states_at_the_fermi_level_per_eV_per_atom_of_its_element": {"Ca 3d": 0.39, "Ag 4d": 0.057, "Ga 4s": 0.029, "Ga 4p": 0.73}}, "structure": {"cell": {"a": 10.681, "b": 4.276, "c": 7.151, "beta": 113.72}, "sites": [["Ca", "4i", 0.363, 0, 0.2324], ["Ag", "2a", 0, 0, 0], ["Ag", "4i", 0.123, 0, 0.4328], ["Ga", "4i", 0.3507, 0, 0.7797]], "relaxed_in": "r²SCAN", "starting_structure": "a calculated one from the Alexandria database"}, "ground_state": {"method": "r²SCAN", "program": "our DFT code", "energy_above_hull_meV_per_atom": 66, "magnetic_order": "none"}, "notes_on_the_results": {"notes": ["Within 1.5 eV of the Fermi level the density of states, per eV and atom and averaged over about 0.1 eV, is highest (0.53) at −0.45 eV. Within 1.5 eV of the Fermi level it is lowest (0.33) at −1.45 eV."]}, "run_times": {"this_property": ["Our DFT code, r²SCAN single point with density of states, 2 runs (7 atoms, 486 k-points, 2,890-point k-mesh for the density of states): 22 to 23 s each on 16 vCPUs (AMD EPYC).", "Of these, the runs added for the analysis of the shells (methods run: r²SCAN) used 6.1 vCPU-minutes.", "Of these, the runs added for the analysis of the Fermi level (methods run: r²SCAN) used 5.9 vCPU-minutes.", "A calculation may also rest on runs that weren't added for it."]}}